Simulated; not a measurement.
{"formula": "LaScGe", "space_group": "P4/nmm", "property": "Bader charges", "method": {"name": "r²SCAN, with Bader's analysis of the density", "program": "our DFT code", "known_error": "In our tests on over 100 crystals, our DFT code's and VASP's mean charges of an element differed by 0.01 e in the median, and by about 0.3 e at most, in perchlorates, where our DFT code's match a calculation with all the electrons."}, "notes": ["A Bader charge is not an oxidation state: in a salt it's usually smaller, and in an alloy it also counts how the atoms share the space.", "Our own script averages the atoms' charges, and gives any maximum of the density on a bond between two like atoms of a non-metal or metalloid to those atoms.", "Electrons between the atoms, as in an electride, count as an atom's unless the density has a maximum there.", "The remaining notes are on the crystal's structure and ground state.", "r²SCAN can give a metal moments that are too large, or that the real one lacks, and can choose the wrong order."], "caution": "The crystal's structure or ground state is in some doubt; see the notes after the results.", "structure": {"origin_choice": 2, "cell": {"a": 4.399, "c": 8.054}, "sites": [["La", "2c", 0.25, 0.25, 0.3582], ["Sc", "2a", 0.75, 0.25, 0], ["Ge", "2c", 0.25, 0.25, 0.7698]], "relaxed_in": "r²SCAN", "starting_structure": "a calculated one from the Alexandria database"}, "values": {"mean_charges_e": {"La": 1.13, "Sc": 1.22, "Ge": -2.35}, "mean_basin_volumes_Å3": {"La": 27.6, "Sc": 14.3, "Ge": 36.0}}, "ground_state": {"method": "r²SCAN", "program": "our DFT code", "energy_above_hull_meV_per_atom": 9, "magnetic_order": "ferromagnetic"}, "notes_on_the_results": {"notes": ["The remaining notes are on the crystal's structure and ground state.", "The crystal lies 9 meV per atom above another structure of this formula, one from the Materials Project in space group I4/mmm."]}, "run_times": {"this_property": ["Our DFT code, r²SCAN single point with Bader charges (6 atoms, 576 k-points, spin-polarised): 86 s on 4 vCPUs (AMD EPYC)."]}}